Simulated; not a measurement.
{"formula": "LiTa2SbO8", "space_group": "Cmmm", "property": "relaxed structure and formation energy", "method": {"name": "r²SCAN", "program": "dft", "known_error": "On oxides and halides in our tests, it missed measured formation enthalpies by 0.07 eV per atom and volumes by 1% on average. Its competing phases and elements may have used any of our builds. Put on one zero, their energies agreed within 0.13 meV per atom in nine of ten, but about one magnetic run in fifty ended in another state."}, "notes": ["A learned potential took the relaxation's first steps, and DFT finished it. No distortion of lower symmetry was looked for, except any that an order of spins or orbitals brings, so the crystal may be unstable against one.", "The values with spin–orbit coupling rest on a further run, with no atom moved. All the others leave it out.", "The hull is built from a list of measured and predicted phases of these elements, in the same method. Most of those were relaxed by a learned potential and then loosely by DFT, which in a few left the potential's cell as it was.", "In our tests the cohesive energies of 22 transition metals missed by 0.4 eV per atom on average, and a compound carries its elements' errors in proportion.", "A label such as O1 counts that element's sites, in the structure's order.", "The formation energy is relative to bcc Li, bcc Ta, rhombohedral Sb and O₂ molecules.", "Our list of phases has no other structure of this formula, so none was compared.", "The gap in r²SCAN is typically 20 to 30% too narrow, by our tests."], "structure": {"cell": {"a": 6.534, "b": 6.709, "c": 6.203}, "sites": [["Li", "2a", 0, 0, 0], ["Ta", "4l", 0, 0.5, 0.2389], ["Sb", "2d", 0, 0, 0.5], ["O", "4i", 0, 0.3128, 0], ["O", "4j", 0, 0.3022, 0.5], ["O", "8o", 0.2035, 0, 0.2689]], "relaxed_in": "r²SCAN", "before_relaxation": {"source": "a calculated one from the Alexandria database", "space_group": "Cmmm", "cell": {"a": 6.606, "b": 6.81, "c": 6.251}, "sites": [["Li", "2a", 0, 0, 0], ["Ta", "4l", 0, 0.5, 0.2394], ["Sb", "2d", 0, 0, 0.5], ["O", "4i", 0, 0.3139, 0], ["O", "4j", 0, 0.303, 0.5], ["O", "8o", 0.2037, 0, 0.2677]]}}, "values": {"formation_energy_eV_per_atom": -2.557, "energy_above_hull_meV_per_atom": 21, "cohesive_energy_eV_per_atom": 6.12, "band_gap_eV": 2.96, "gap_is_direct": true, "least_direct_gap_eV": 2.96, "density_g_per_cm3": 7.56, "volume_Å3_per_atom": 11.33, "magnetic_order": "none", "formation_energy_with_spin_orbit_eV_per_atom": -2.551, "band_gap_with_spin_orbit_eV": 2.96, "least_direct_gap_with_spin_orbit_eV": 2.96, "dimensions_of_bonding": 3, "is_polar": false, "nearest_neighbours_Å": {"Ta–O": 1.94, "Sb–O": 1.96, "Li–O": 2.1}, "neighbours": {"Li": "6 O (2 at 2.10 and 4 at 2.13 Å) [LiO₆ octahedron, angles 77 to 103°]", "Ta": "6 O (2 at 1.94, 2 at 1.95 and 2 at 2.09 Å) [TaO₆ octahedron, angles 79 to 100°]", "Sb": "6 O (4 at 1.96 and 2 at 2.03 Å) [SbO₆ octahedron, angles 86 to 94°]", "O1": "2 Ta at 1.94 Å and 1 Li at 2.10 Å", "O2": "1 Sb at 2.03 Å and 2 Ta at 2.09 Å", "O3": "1 Ta at 1.95 Å, 1 Sb at 1.96 Å and 1 Li at 2.13 Å"}, "shortest_distances_of_other_pairs_Å": {"Ta–Ta": 2.96, "Li–Sb": 3.1, "Li–Ta": 3.59, "Ta–Sb": 3.65}, "lowest_mixture_of_other_formulas": [{"formula": "LiTa3O8", "space_group": "C2/c", "share_of_atoms": 0.667, "formation_energy_eV_per_atom": -3.04, "structure_is_from": "the Materials Project"}, {"formula": "LiSb3O8", "space_group": "P2_1/c", "share_of_atoms": 0.333, "formation_energy_eV_per_atom": -1.656, "structure_is_from": "the Materials Project"}], "energy_above_that_mixture_meV_per_atom": 21}, "notes_on_the_results": {"notes": ["Through its 6 O, Li shares edges with 2 Sb, and corners with 8 Ta. Through its 6 O, Ta shares edges with 2 Ta, and corners with 4 Li and 4 Sb. Through its 6 O, Sb shares edges with 2 Li, and corners with 8 Ta.", "No moments survive from a start with parallel spins.", "The band gap is direct, at Γ."]}, "run_times": {"relaxation_and_ground_state": ["The learned potential PET-MAD, first guess at the structure, which DFT may not use (12 atoms): 14 s on 4 vCPUs (Intel Xeon).", "r²SCAN single point, 3 runs (12 atoms): from 8 s (54 k-points) to 17 s (256 k-points) on 4 vCPUs (Intel Xeon), summing to 41 s.", "r²SCAN relaxation (12 atoms, 72 k-points, 6 steps): 19 s on 4 vCPUs (Intel Xeon).", "r²SCAN single point with band energies, 2 runs (12 atoms, 72 k-points): 9 s (bands at 4 k-points) and 19 s (bands at 100 k-points) on 4 vCPUs (Intel Xeon).", "r²SCAN+SOC single point with band energies (12 atoms, 54 k-points, bands at 9 k-points): 21 s on 4 vCPUs (Intel Xeon).", "Together these used 8.2 vCPU-minutes."]}}